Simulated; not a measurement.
{"formula": "AuIrS2", "space_group": "P2/c", "property": "relaxed structure and formation energy", "method": {"name": "r²SCAN", "program": "dft", "known_error": "On compounds other than oxides and halides in our tests, it missed measured formation enthalpies by 0.06 eV per atom and volumes by 1.6% on average. Its competing phases and elements may have used any of our builds. Put on one zero, their energies agreed within 0.13 meV per atom in nine of ten, but about one magnetic run in fifty ended in another state."}, "notes": ["A learned potential took the relaxation's first steps, and DFT finished it. No distortion of lower symmetry was looked for, except any that an order of spins or orbitals brings, so the crystal may be unstable against one.", "The values with spin–orbit coupling rest on a further run, with no atom moved. All the others leave it out.", "The hull is built from a list of measured and predicted phases of these elements, in the same method. Most of those were relaxed by a learned potential and then loosely by DFT, which in a few left the potential's cell as it was.", "In our tests the cohesive energies of 22 transition metals missed by 0.4 eV per atom on average, and a compound carries its elements' errors in proportion.", "The formation energy is relative to fcc Au, fcc Ir and orthorhombic S₈."], "caution": "Some of these results are doubtful; see the notes after them.", "values": {"formation_energy_eV_per_atom": -0.365, "energy_above_hull_meV_per_atom": 73, "cohesive_energy_eV_per_atom": 4.48, "band_gap_eV": 0.68, "gap_is_direct": true, "least_direct_gap_eV": 0.68, "density_g_per_cm3": 10.08, "volume_Å3_per_atom": 18.68, "magnetic_order": "none", "formation_energy_with_spin_orbit_eV_per_atom": -0.358, "band_gap_with_spin_orbit_eV": 0.67, "least_direct_gap_with_spin_orbit_eV": 0.67, "dimensions_of_bonding": 3, "is_polar": false, "nearest_neighbours_Å": {"Au–S": 2.34, "Ir–S": 2.34}, "neighbours": {"Au": "2 S at 2.34 Å (180° apart) [2 more S at 3.51 Å]", "Ir": "6 S (2 at 2.34, 2 at 2.37 and 2 at 2.43 Å) [IrS₆ octahedron, angles 81 to 99°]", "S": "3 Ir (1 at 2.34, 1 at 2.37 and 1 at 2.43 Å) and 1 Au at 2.34 Å"}, "shortest_distances_of_other_pairs_Å": {"Au–Au": 3.11, "Ir–Ir": 3.58, "Au–Ir": 3.63}, "lowest_mixture_of_other_formulas": [{"formula": "IrS2", "space_group": "Pnma", "share_of_atoms": 0.75, "formation_energy_eV_per_atom": -0.52, "structure_is_from": "the Materials Project"}, {"formula": "Au", "share_of_atoms": 0.25}], "energy_above_that_mixture_meV_per_atom": 25}, "structure": {"cell": {"a": 6.782, "b": 3.582, "c": 6.216, "beta": 98.38}, "sites": [["Au", "2a", 0, 0, 0], ["Ir", "2f", 0.5, 0.2491, 0.25], ["S", "4g", 0.3253, 0.2342, 0.5539]], "relaxed_in": "r²SCAN", "before_relaxation": {"source": "a calculated one from the Alexandria database", "space_group": "P2/c", "cell": {"a": 6.827, "b": 3.613, "c": 6.271, "beta": 98.61}, "sites": [["Au", "2a", 0, 0, 0], ["Ir", "2f", 0.5, 0.2496, 0.25], ["S", "4g", 0.3275, 0.2347, 0.5534]]}}, "notes_on_the_results": {"notes": ["With a gap as narrow as this crystal's, r²SCAN can put the wrong valley lowest, as it does in Ge.", "Through its 6 S, Ir shares edges with 6 Ir. That count leaves out Au.", "The crystal lies 73 meV per atom above another structure of this formula, one from OQMD in space group R-3m. That structure has a formation energy of −0.438 eV per atom and 19.2 Å³ per atom, and is listed with 4 atoms in its primitive cell. On its own mesh of k-points, that structure's gap is 1.4 eV in r²SCAN.", "No moments survive from a start with parallel spins.", "The band gap is direct, at the zone-boundary point k = (0, 0.5, 0). Here k is in the reciprocal axes of the conventional cell.", "At its size, the gap in r²SCAN is typically 20 to 40% too narrow, by our tests, and can be under half the real one."]}, "run_times": {"relaxation_and_ground_state": ["The learned potential PET-MAD, first guess at the structure, which DFT may not use (8 atoms): 16 s on 4 vCPUs (AMD EPYC).", "r²SCAN single point, 4 runs (8 atoms): from 9 s (80 k-points) to 20 s (288 k-points) on 4 vCPUs, summing to 56 s.", "r²SCAN relaxation (8 atoms, 120 k-points, 5 steps): 9 s on 16 vCPUs (Intel Xeon).", "r²SCAN single point with band energies (8 atoms, 150 k-points, bands at 228 k-points): 11 s on 16 vCPUs (Intel Xeon).", "r²SCAN single point with band energies (8 atoms, 150 k-points, bands at 5 k-points): 9 s on 4 vCPUs (AMD EPYC).", "r²SCAN+SOC single point with band energies (8 atoms, 80 k-points, bands at 14 k-points): 10 s on 16 vCPUs (Intel Xeon).", "Together these used 13 vCPU-minutes."]}}